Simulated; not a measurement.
{"formula": "Pd3SnSb2", "space_group": "P2_1/m", "property": "optical response and colour of a metal", "method": {"name": "r²SCAN", "program": "dft", "known_error": "In our tests on 21 metals, its reflectance near 633 nm missed the measured one by 4 percentage points in the median, but by 19 to 28 in copper, TiN and AuAl₂, and in an earlier test by 38 in VN."}, "notes": ["The spectrum is that of independent particles, without local fields or spin–orbit coupling. The free electrons' damping isn't calculated, but taken as 0.1 eV. The transitions between bands are smeared by 0.1 eV, and their lifetimes, which would smooth peaks and dips, are left out.", "A reflectance is a flat surface's at normal incidence, and the colour is that of its mirror reflection in daylight. They and ε are means over polarisations. The film is free-standing and has that mean ε, and the sunlight is AM1.5G. The sphere is far smaller than the wavelength, and a value for a range is a mean over photon energy.", "The lowest plasmon is taken as the first energy at which ε₁ rises through zero with an ε₂ under 2, or under 5 if that zero is sharp. The strongest peak of energy loss can lie far higher. Over 8 eV ε₁ often grazes zero, so the plasmon can be many eV wide, and another zero could have counted. Its energy hasn't been tested against measurement."], "values": {"unscreened_plasma_energy_of_free_electrons_eV": 4.72, "least_unscreened_plasma_energy_over_polarisations_eV": 3.6, "polarisation_of_plasmon_and_onset": "in the direction in which the crystal conducts best", "lowest_plasmon_eV": 14.7, "interband_onset_eV": null, "reflectance_percent": {"450 nm": 56, "550 nm": 60, "633 nm": 64, "650 nm": 65}, "permittivity_at_633_nm": {"ε1": -9.5, "ε2": 19}, "interband_ε2": {"0.5 eV": 100, "0.75 eV": 49, "1 eV": 35, "1.25 eV": 30, "1.5 eV": 25, "2 eV": 18, "3 eV": 11, "5 eV": 7.1}, "plasmonic_quality_−ε1/ε2_at_633_nm": 0.49, "colour_CIELAB": {"L*": 82, "a*": 1, "b*": 5, "C*": 5}, "sunlight_absorbed_by_an_opaque_piece_percent": 34, "daylight_through_a_10_nm_film_percent": 25, "width_of_hyperbolic_range_eV": 0.0, "absorption_of_a_small_sphere_in_water_um2_per_um3": {"400 to 700 nm": 18, "700 to 1350 nm": 4.5}, "mean_interband_ε2_from_800_to_2500_nm": 42}, "structure": {"cell": {"a": 7.506, "b": 4.148, "c": 7.923, "beta": 98.07}, "sites": [["Pd", "2e", 0.1095, 0.25, 0.0966], ["Pd", "2e", 0.2258, 0.25, 0.4554], ["Pd", "2e", 0.3277, 0.25, 0.8148], ["Sn", "2e", 0.5755, 0.25, 0.3747], ["Sb", "2e", 0.6747, 0.25, 0.9624], ["Sb", "2e", 0.9755, 0.25, 0.6959]], "relaxed_in": "r²SCAN", "starting_structure": "a calculated one from the Alexandria database"}, "ground_state": {"method": "r²SCAN", "program": "dft", "energy_above_hull_meV_per_atom": 80, "magnetic_order": "none"}, "notes_on_the_results": {"notes": ["The free electrons' plasma energy is 4.72 eV (5.6 along b, 4.7 along a and 3.6 perpendicular to the ab plane). The plasmon is given for light polarised in the direction in which the crystal conducts best. With the transitions between bands, the lowest plasmon lies at 14.70 eV, where that polarisation's ε₁ rises through zero and ε₂, with the free electrons' part, is 1.1.", "For light polarised in the direction in which the crystal conducts best, the ε₂ of the transitions between bands is already over 1 at 0.3 eV, the lowest energy that is looked at, so no onset is given. A clear window, in which it stays under 1 just above the plasmon, is looked for only where the plasmon lies under 5 eV.", "At 633 nm, by axis, ε is −15 + 22i at 22° from a, −11 + 17i along b and −2.3 + 20i at 30° from c. Depending on the polarisation, the reflectance runs from 56 to 70%, a contrast of 14 points.", "The absorption of a small sphere of it in water has no strong, clear peak between 0.5 and 5 eV, but rises to 70 μm² per μm³ by 5 eV. The sphere's plasmon needs ε₁ near −3.5 and a small ε₂."]}, "run_times": {"this_property": ["r²SCAN single point with independent-particle optics (12 atoms, 252 k-points, 200 bands, k·p interpolation between the k-points): 2.5 min on 16 vCPUs (Intel Xeon)."]}}